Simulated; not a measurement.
{"formula": "Fe2Rh3", "space_group": "P-3m1", "property": "magnetic ground state among collinear orders", "method": {"name": "r²SCAN", "program": "dft", "known_error": "On metals of V to Ni other than oxides and halides in our tests, it told rightly whether a magnet has a net moment or is an antiferromagnet in 82 of 96, made strong magnets' net moments 14% too large on average, and gave moments to 13 of 22 that have no magnetic order. Its competing phases and elements may have used any of our builds. Put on one zero, their energies agreed within 0.13 meV per atom in nine of ten, but about one magnetic run in fifty ended in another state."}, "notes": ["The moments are spins alone, and a site's is that within a sphere whose radius is about 0.4 of its atom's shortest bond.", "A label such as Rh1 counts that element's sites, in the structure's order.", "r²SCAN puts the magnetic metals Cr, Fe and Co too low in energy beside many of their compounds, so one that has been made can seem unstable, most of all where that element is among its competing phases.", "Plain r²SCAN's moments in the antiferromagnetic metals that we tested were about right where the measured ones are large, but 1 to 2 μB too high where those are about 2 μB or less. Plain r²SCAN also gives moments, small or large, to many metals that have no magnetic order."], "caution": "Some of these results are doubtful; see the notes after them.", "structure": {"cell": {"a": 2.746, "c": 10.374}, "sites": [["Fe", "2d", "1/3", "2/3", 0.1989], ["Rh", "1a", 0, 0, 0], ["Rh", "2d", "1/3", "2/3", 0.6096]], "relaxed_in": "r²SCAN", "starting_structure": "a calculated one from the Alexandria database"}, "values": {"magnetic_order": "antiferromagnetic", "kind_of_order_is_decided_in_this_method": true, "net_moment_μB_per_formula_unit": 0.0, "site_moments_μB": {"Fe": [3.3, -3.3], "Rh1": [0.86, -0.86], "Rh2": [0.54, -0.54]}, "list_of_orders": [{"order": "the ground state's order (spins opposed in none of the Fe–Fe pairs at 2.76 Å, none at 4.41 Å and all at 6.45 Å)", "energy_meV_per_magnetic_atom": -26}, {"order": "parallel spins", "energy_meV_per_magnetic_atom": 0}, {"order": "spins opposed in none of the Fe–Fe pairs at 2.76 Å, all at 4.41 Å and all at 6.45 Å", "energy_meV_per_magnetic_atom": 14.4}, {"order": "spins opposed in none of the Fe–Fe pairs at 2.76 Å, all at 4.41 Å and none at 6.45 Å", "energy_meV_per_magnetic_atom": 34}]}, "ground_state": {"method": "r²SCAN", "program": "dft", "energy_above_hull_meV_per_atom": 126}, "notes_on_the_results": {"notes": ["By their coarse meshes of k-points, the list's energies can be several meV off.", "Spins are parallel out to 5.88 Å, and opposed in all of the Fe–Fe pairs at 6.45 Å and in all at 7.01 Å. The spins form (001) layers 4.1 to 6.2 Å apart, two up and two down.", "This is the lowest state found from 12 collinear starts. The list's distances and energies, per Fe, are from rougher runs with fewer k-points, on the structure relaxed from parallel spins. With the two compared states relaxed and with the full k-points, this state lies 27 meV per Fe below parallel spins. The list leaves out further states, from +84 up.", "The ground state leaves out spin–orbit coupling, which is strong on Rh, and can change or remove the moments, and with them the order and any gap."]}}